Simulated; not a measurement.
{"series": "On fluorinated wurtzite ZnO(10-10), with 11.9 F per nm², a reagent hands one H to one Zn atom, and leaves with one of the surface's halogen atoms", "what_changes": "the reagent", "about": "These values are gathered from the members' own records, and the series may have further members that aren't given here. A pair of members is compared in the methods that have both. The methods disagree on it if two put it in opposite orders, each by more than any stated margin, and it's otherwise too close to tell if one is within that margin. Signs are counted likewise. A percentage is null where the mean size is within the margin. Agreement between methods doesn't show that they're right.", "quantities": [{"quantity": "the barrier from the lowest earlier minimum on the surface to the saddle, in eV", "methods_and_checks": ["A model of a step in thermal atomic layer etching. Materials and reagents are varied systematically, so this pair needn't be a known or workable etch. A star marks what is bound to the surface. Each gas is the one written molecule, though some would condense or form dimers, as those of Al and Ga do strongly. Plane-wave PAW DFT on slabs in the DFT code, with no zero-point terms. A learned potential proposed the structures, r²SCAN+rVV10 converged them, and any other method is a single point on those. This sort missed our check against the temperatures at which chlorosilanes begin to exchange Cl for F on fluoride powders, which tests only an order. Over 14 cases, the path's highest point over the free reagent in r²SCAN+rVV10 put 16 of 22 like pairs (73%) in the measured order, where the mark was 75% and chance gives 50%. No other reagent or sort of surface was tested. Si(CH₃)₄, which doesn't react, lay above SiCl₄ on 5 of the 5 fluorides that have both values, where the mark was 5 of 6. No single step's measured barrier was found. RPBE has no dispersion term, so can put a state that dispersion binds, as it does a large adsorbed molecule, far too high. The methods' agreement is therefore also counted without it. A search with twice the effort and another seed led DFT to a highest saddle or a product over 0.1 eV lower in 8 of 28 repeated cases (by up to 1.19 eV), and to another sort of outcome in 3. On bare oxides alone, it found a lower one in 4 of 7. "], "members": [{"member": "AlH(CH₃)₂", "note": "F* + AlH(CH₃)₂ → H* + AlF(CH₃)₂. Al goes to a bridging F that isn't bonded to that Zn atom. In r²SCAN+rVV10 this path's own products lie 0.9 eV above the saddle. It's on the prepared surface, which can rebuild to a lower form. Its own record lists a doubt.", "r²SCAN+rVV10": 0.52, "HSE06-D3(BJ)": 0.57, "rev-vdW-DF2": 0.41, "RPBE": 0.36}, {"member": "SiHCl(CH₃)₂", "note": "F* + SiHCl(CH₃)₂ → H* + SiFCl(CH₃)₂. Si goes to a bridging F of the same Zn atom. It's on the prepared surface, which can rebuild to a lower form. Its own record lists a doubt.", "r²SCAN+rVV10": 0.6, "HSE06-D3(BJ)": 0.61, "rev-vdW-DF2": 0.59, "RPBE": 0.75, "ωB97M-V": 0.64}, {"member": "SiH₄", "note": "F* + SiH₄ → H* + SiH₃F. Si goes to a bridging F of the same Zn atom. It's on the prepared surface, which can rebuild to a lower form. Its own record lists a doubt.", "r²SCAN+rVV10": 0.64, "HSE06-D3(BJ)": 0.65, "rev-vdW-DF2": 0.66, "RPBE": 0.8, "ωB97M-V": 0.72}], "agreement": {"margin": 0.03, "all methods but RPBE": {"on_each_member's_sign": {"agree": 3, "disagree": 0}, "on_each_pair's_order": {"agree": 3, "disagree": 0}}, "all methods": {"on_each_member's_sign": {"agree": 3, "disagree": 0}, "on_each_pair's_order": {"agree": 3, "disagree": 0}}, "HSE06-D3(BJ) against r²SCAN+rVV10": {"on_each_member's_sign": {"agree": 3, "disagree": 0}, "on_each_pair's_order": {"agree": 3, "disagree": 0}, "mean_difference": 0.0233, "mean_absolute_difference_as_percent_of_the_mean_size": 4.0, "mean_absolute_difference_in_changes_between_members_as_percent_of_their_mean_size": 33.3}, "rev-vdW-DF2 against r²SCAN+rVV10": {"on_each_member's_sign": {"agree": 3, "disagree": 0}, "on_each_pair's_order": {"agree": 3, "disagree": 0}, "mean_difference": -0.0333, "mean_absolute_difference_as_percent_of_the_mean_size": 8.0, "mean_absolute_difference_in_changes_between_members_as_percent_of_their_mean_size": 108.3}, "ωB97M-V against r²SCAN+rVV10": {"on_each_member's_sign": {"agree": 2, "disagree": 0}, "on_each_pair's_order": {"agree": 1, "disagree": 0}, "mean_difference": 0.06, "mean_absolute_difference_as_percent_of_the_mean_size": 9.7, "mean_absolute_difference_in_changes_between_members_as_percent_of_their_mean_size": 100.0}, "RPBE against r²SCAN+rVV10": {"on_each_member's_sign": {"agree": 3, "disagree": 0}, "on_each_pair's_order": {"agree": 3, "disagree": 0}, "mean_difference": 0.05, "mean_absolute_difference_as_percent_of_the_mean_size": 26.7, "mean_absolute_difference_in_changes_between_members_as_percent_of_their_mean_size": 266.7}}}, {"quantity": "the saddle's energy from the gas, in eV", "methods_and_checks": ["A model of a step in thermal atomic layer etching. Materials and reagents are varied systematically, so this pair needn't be a known or workable etch. A star marks what is bound to the surface. Each gas is the one written molecule, though some would condense or form dimers, as those of Al and Ga do strongly. Plane-wave PAW DFT on slabs in the DFT code, with no zero-point terms. A learned potential proposed the structures, r²SCAN+rVV10 converged them, and any other method is a single point on those. This sort missed our check against the temperatures at which chlorosilanes begin to exchange Cl for F on fluoride powders, which tests only an order. Over 14 cases, the path's highest point over the free reagent in r²SCAN+rVV10 put 16 of 22 like pairs (73%) in the measured order, where the mark was 75% and chance gives 50%. No other reagent or sort of surface was tested. Si(CH₃)₄, which doesn't react, lay above SiCl₄ on 5 of the 5 fluorides that have both values, where the mark was 5 of 6. No single step's measured barrier was found. RPBE has no dispersion term, so can put a state that dispersion binds, as it does a large adsorbed molecule, far too high. The methods' agreement is therefore also counted without it. A search with twice the effort and another seed led DFT to a highest saddle or a product over 0.1 eV lower in 8 of 28 repeated cases (by up to 1.19 eV), and to another sort of outcome in 3. On bare oxides alone, it found a lower one in 4 of 7. "], "members": [{"member": "AlH(CH₃)₂", "note": "F* + AlH(CH₃)₂ → H* + AlF(CH₃)₂. Al goes to a bridging F that isn't bonded to that Zn atom. In r²SCAN+rVV10 this path's own products lie 0.9 eV above the saddle. It's on the prepared surface, which can rebuild to a lower form. Its own record lists a doubt.", "r²SCAN+rVV10": -1.59, "HSE06-D3(BJ)": -1.5, "rev-vdW-DF2": -1.39, "RPBE": -0.59}, {"member": "SiHCl(CH₃)₂", "note": "F* + SiHCl(CH₃)₂ → H* + SiFCl(CH₃)₂. Si goes to a bridging F of the same Zn atom. It's on the prepared surface, which can rebuild to a lower form. Its own record lists a doubt.", "r²SCAN+rVV10": -0.05, "HSE06-D3(BJ)": 0.0, "rev-vdW-DF2": 0.14, "RPBE": 1.23, "ωB97M-V": 0.05}, {"member": "SiH₄", "note": "F* + SiH₄ → H* + SiH₃F. Si goes to a bridging F of the same Zn atom. It's on the prepared surface, which can rebuild to a lower form. Its own record lists a doubt.", "r²SCAN+rVV10": 0.28, "HSE06-D3(BJ)": 0.31, "rev-vdW-DF2": 0.43, "RPBE": 1.12, "ωB97M-V": 0.4}], "agreement": {"margin": 0.03, "all methods but RPBE": {"on_each_member's_sign": {"agree": 2, "disagree": 1}, "on_each_pair's_order": {"agree": 3, "disagree": 0}}, "all methods": {"on_each_member's_sign": {"agree": 2, "disagree": 1}, "on_each_pair's_order": {"agree": 2, "disagree": 1}}, "HSE06-D3(BJ) against r²SCAN+rVV10": {"on_each_member's_sign": {"agree": 2, "disagree": 0, "too_close_to_tell": 1}, "on_each_pair's_order": {"agree": 3, "disagree": 0}, "mean_difference": 0.0567, "mean_absolute_difference_as_percent_of_the_mean_size": 8.9, "mean_absolute_difference_in_changes_between_members_as_percent_of_their_mean_size": 3.2}, "rev-vdW-DF2 against r²SCAN+rVV10": {"on_each_member's_sign": {"agree": 2, "disagree": 1}, "on_each_pair's_order": {"agree": 3, "disagree": 0}, "mean_difference": 0.18, "mean_absolute_difference_as_percent_of_the_mean_size": 28.1, "mean_absolute_difference_in_changes_between_members_as_percent_of_their_mean_size": 2.7}, "ωB97M-V against r²SCAN+rVV10": {"on_each_member's_sign": {"agree": 1, "disagree": 1}, "on_each_pair's_order": {"agree": 1, "disagree": 0}, "mean_difference": 0.11, "mean_absolute_difference_as_percent_of_the_mean_size": 66.7, "mean_absolute_difference_in_changes_between_members_as_percent_of_their_mean_size": 6.1}, "RPBE against r²SCAN+rVV10": {"on_each_member's_sign": {"agree": 2, "disagree": 1}, "on_each_pair's_order": {"agree": 2, "disagree": 1}, "mean_difference": 1.04, "mean_absolute_difference_as_percent_of_the_mean_size": 162.5, "mean_absolute_difference_in_changes_between_members_as_percent_of_their_mean_size": 23.5}}}, {"quantity": "the adsorption energy, in eV", "methods_and_checks": ["A model of a step in thermal atomic layer etching. Materials and reagents are varied systematically, so this pair needn't be a known or workable etch. A star marks what is bound to the surface. Each gas is the one written molecule, though some would condense or form dimers, as those of Al and Ga do strongly. Plane-wave PAW DFT on slabs in the DFT code, with no zero-point terms. A learned potential proposed the structures, r²SCAN+rVV10 converged them, and any other method is a single point on those. This sort missed our check against the temperatures at which chlorosilanes begin to exchange Cl for F on fluoride powders, which tests only an order. Over 14 cases, the path's highest point over the free reagent in r²SCAN+rVV10 put 16 of 22 like pairs (73%) in the measured order, where the mark was 75% and chance gives 50%. No other reagent or sort of surface was tested. Si(CH₃)₄, which doesn't react, lay above SiCl₄ on 5 of the 5 fluorides that have both values, where the mark was 5 of 6. No single step's measured barrier was found. RPBE has no dispersion term, so can put a state that dispersion binds, as it does a large adsorbed molecule, far too high. The methods' agreement is therefore also counted without it. A search with twice the effort and another seed led DFT to a highest saddle or a product over 0.1 eV lower in 8 of 28 repeated cases (by up to 1.19 eV), and to another sort of outcome in 3. On bare oxides alone, it found a lower one in 4 of 7. "], "members": [{"member": "AlH(CH₃)₂", "note": "F* + AlH(CH₃)₂ → H* + AlF(CH₃)₂. The gas is bound as an adduct, by its Al to the surface's F. It's on the prepared surface, which can rebuild to a lower form. Its own record lists a doubt.", "r²SCAN+rVV10": -2.11, "HSE06-D3(BJ)": -2.07, "rev-vdW-DF2": -1.8, "RPBE": -0.95}, {"member": "SiHCl(CH₃)₂", "note": "F* + SiHCl(CH₃)₂ → H* + SiFCl(CH₃)₂. It's on the prepared surface, which can rebuild to a lower form. Its own record lists a doubt.", "r²SCAN+rVV10": -0.65, "HSE06-D3(BJ)": -0.61, "rev-vdW-DF2": -0.45, "RPBE": 0.48, "ωB97M-V": -0.59}, {"member": "SiH₄", "note": "F* + SiH₄ → H* + SiH₃F. It's on the prepared surface, which can rebuild to a lower form. Its own record lists a doubt.", "r²SCAN+rVV10": -0.36, "HSE06-D3(BJ)": -0.34, "rev-vdW-DF2": -0.23, "RPBE": 0.32, "ωB97M-V": -0.32}], "agreement": {"margin": 0.03, "all methods but RPBE": {"on_each_member's_sign": {"agree": 3, "disagree": 0}, "on_each_pair's_order": {"agree": 3, "disagree": 0}}, "all methods": {"on_each_member's_sign": {"agree": 1, "disagree": 2}, "on_each_pair's_order": {"agree": 2, "disagree": 1}}, "HSE06-D3(BJ) against r²SCAN+rVV10": {"on_each_member's_sign": {"agree": 3, "disagree": 0}, "on_each_pair's_order": {"agree": 3, "disagree": 0}, "mean_difference": 0.0333, "mean_absolute_difference_as_percent_of_the_mean_size": 3.2, "mean_absolute_difference_in_changes_between_members_as_percent_of_their_mean_size": 1.1}, "rev-vdW-DF2 against r²SCAN+rVV10": {"on_each_member's_sign": {"agree": 3, "disagree": 0}, "on_each_pair's_order": {"agree": 3, "disagree": 0}, "mean_difference": 0.213, "mean_absolute_difference_as_percent_of_the_mean_size": 20.5, "mean_absolute_difference_in_changes_between_members_as_percent_of_their_mean_size": 10.3}, "ωB97M-V against r²SCAN+rVV10": {"on_each_member's_sign": {"agree": 2, "disagree": 0}, "on_each_pair's_order": {"agree": 1, "disagree": 0}, "mean_difference": 0.05, "mean_absolute_difference_as_percent_of_the_mean_size": 9.9, "mean_absolute_difference_in_changes_between_members_as_percent_of_their_mean_size": 6.9}, "RPBE against r²SCAN+rVV10": {"on_each_member's_sign": {"agree": 1, "disagree": 2}, "on_each_pair's_order": {"agree": 2, "disagree": 1}, "mean_difference": 0.99, "mean_absolute_difference_as_percent_of_the_mean_size": 95.2, "mean_absolute_difference_in_changes_between_members_as_percent_of_their_mean_size": 27.4}}}, {"quantity": "the reaction energy, in eV", "methods_and_checks": ["A model of a step in thermal atomic layer etching. Materials and reagents are varied systematically, so this pair needn't be a known or workable etch. A star marks what is bound to the surface. Each gas is the one written molecule, though some would condense or form dimers, as those of Al and Ga do strongly. Plane-wave PAW DFT on slabs in the DFT code, with no zero-point terms. A learned potential proposed the structures, r²SCAN+rVV10 converged them, and any other method is a single point on those. This sort missed our check against the temperatures at which chlorosilanes begin to exchange Cl for F on fluoride powders, which tests only an order. Over 14 cases, the path's highest point over the free reagent in r²SCAN+rVV10 put 16 of 22 like pairs (73%) in the measured order, where the mark was 75% and chance gives 50%. No other reagent or sort of surface was tested. Si(CH₃)₄, which doesn't react, lay above SiCl₄ on 5 of the 5 fluorides that have both values, where the mark was 5 of 6. No single step's measured barrier was found. RPBE has no dispersion term, so can put a state that dispersion binds, as it does a large adsorbed molecule, far too high. The methods' agreement is therefore also counted without it. A search with twice the effort and another seed led DFT to a highest saddle or a product over 0.1 eV lower in 8 of 28 repeated cases (by up to 1.19 eV), and to another sort of outcome in 3. On bare oxides alone, it found a lower one in 4 of 7. "], "members": [{"member": "AlH(CH₃)₂", "note": "F* + AlH(CH₃)₂ → H* + AlF(CH₃)₂. It's on the prepared surface, which can rebuild to a lower form. The surface after is in the lowest form that was found with the ligand on that atom, and not the path's own. In that form the metal atom has moved by 4.3 Å, and the value includes that. In that form, 1 of the surface's own O has changed site. That state's energy includes this, on which the methods can differ much. Its own record lists a doubt.", "r²SCAN+rVV10": -1.11, "rev-vdW-DF2": -1.12, "RPBE": -1.28, "HSE06-D3(BJ)": -1.09, "ωB97M-V": -1.03}, {"member": "SiHCl(CH₃)₂", "note": "F* + SiHCl(CH₃)₂ → H* + SiFCl(CH₃)₂. It's on the prepared surface, which can rebuild to a lower form. The surface after is in the lowest form that was found with the ligand on that atom, and not the path's own. In that form the metal atom has moved by 4.3 Å, and the value includes that. In that form, 1 of the surface's own O has changed site. That state's energy includes this, on which the methods can differ much. Its own record lists a doubt.", "r²SCAN+rVV10": -0.63, "rev-vdW-DF2": -0.61, "RPBE": -0.73, "HSE06-D3(BJ)": -0.59, "ωB97M-V": -0.56}, {"member": "SiH₄", "note": "F* + SiH₄ → H* + SiH₃F. It's on the prepared surface, which can rebuild to a lower form. The surface after is in the lowest form that was found with the ligand on that atom, and not the path's own. In that form the metal atom has moved by 4.3 Å, and the value includes that. In that form, 1 of the surface's own O has changed site. That state's energy includes this, on which the methods can differ much. Its own record lists a doubt.", "r²SCAN+rVV10": -0.31, "rev-vdW-DF2": -0.33, "RPBE": -0.48, "HSE06-D3(BJ)": -0.31, "ωB97M-V": -0.27}], "agreement": {"margin": 0.03, "all methods but RPBE": {"on_each_member's_sign": {"agree": 3, "disagree": 0}, "on_each_pair's_order": {"agree": 3, "disagree": 0}}, "all methods": {"on_each_member's_sign": {"agree": 3, "disagree": 0}, "on_each_pair's_order": {"agree": 3, "disagree": 0}}, "rev-vdW-DF2 against r²SCAN+rVV10": {"on_each_member's_sign": {"agree": 3, "disagree": 0}, "on_each_pair's_order": {"agree": 3, "disagree": 0}, "mean_difference": -0.00333, "mean_absolute_difference_as_percent_of_the_mean_size": 2.4, "mean_absolute_difference_in_changes_between_members_as_percent_of_their_mean_size": 5.0}, "HSE06-D3(BJ) against r²SCAN+rVV10": {"on_each_member's_sign": {"agree": 3, "disagree": 0}, "on_each_pair's_order": {"agree": 3, "disagree": 0}, "mean_difference": 0.02, "mean_absolute_difference_as_percent_of_the_mean_size": 2.9, "mean_absolute_difference_in_changes_between_members_as_percent_of_their_mean_size": 5.0}, "ωB97M-V against r²SCAN+rVV10": {"on_each_member's_sign": {"agree": 3, "disagree": 0}, "on_each_pair's_order": {"agree": 3, "disagree": 0}, "mean_difference": 0.0633, "mean_absolute_difference_as_percent_of_the_mean_size": 9.3, "mean_absolute_difference_in_changes_between_members_as_percent_of_their_mean_size": 5.0}, "RPBE against r²SCAN+rVV10": {"on_each_member's_sign": {"agree": 3, "disagree": 0}, "on_each_pair's_order": {"agree": 3, "disagree": 0}, "mean_difference": -0.147, "mean_absolute_difference_as_percent_of_the_mean_size": 21.5, "mean_absolute_difference_in_changes_between_members_as_percent_of_their_mean_size": 8.8}}}]}